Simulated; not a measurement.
{"formula": "CoNbO4", "space_group": "C2/m", "property": "electronic permittivity and Born charges", "method": {"name": "HSE06 perturbation theory, with the ions held, on the structure from r²SCAN+U (U = 2.3 eV on Co)", "program": "dft", "known_error": "In our tests of HSE06 on 19 crystals without moments, the electronic permittivity was typically 2% from the measured one, and at worst 35% too low."}, "notes": ["Those differ slightly, which adds to the error of any difference between the runs, and can by itself fail a check.", "The indices and the reflectance, at normal incidence, hold well below the gap and above the vibrations, and the polarisability is by Clausius and Mossotti's relation. A single permittivity is a mean over directions, and the single index and the reflectance follow from the mean electronic permittivity. The principal indices are listed lowest first, and the birefringence is their spread.", "Tensors have x along a and y in the plane of a and b, and a Born tensor is that of the atom at its site's listed position, with a row for each direction of the field. An element's sites are numbered in the structure's order.", "The structure's stability wasn't tested in HSE06.", "The remaining notes are on the crystal's structure and ground state.", "In a compound of low-spin Fe, Co or Ni without moments, the gap in r²SCAN+U can be too wide as well as too narrow."], "structure": {"cell": {"a": 12.075, "b": 3.803, "c": 6.456, "beta": 107.86}, "sites": [["Co", "4i", 0.2052, 0, 0.3283], ["Nb", "4i", 0.1049, 0, 0.7365], ["O", "4i", 0.0569, 0, 0.3625], ["O", "4i", 0.1438, 0, 0.026], ["O", "4i", 0.2639, 0, 0.6395], ["O", "4i", 0.3587, 0, 0.3025]], "relaxed_in": "r²SCAN+U (U = 2.3 eV on Co)", "starting_structure": "a measured one from the Crystallography Open Database"}, "values": {"electronic_permittivity": 5.16, "refractive_index": 2.27, "principal_refractive_indices": [2.196, 2.304, 2.313], "birefringence": 0.118, "reflectance_below_the_gap": 0.151, "electronic_polarisability_Å3_per_formula_unit": 9.78, "electronic_permittivity_tensor": [[4.87, 0, 0.14], [0, 5.35, 0], [0.14, 0, 5.26]], "born_charges_e": [{"site": "Co", "mean": 3.07, "tensor": [[2.95, 0, -0.32], [0, 3.24, 0], [-0.1, 0, 3.01]]}, {"site": "Nb", "mean": 5.91, "tensor": [[5.31, 0, 0.88], [0, 6.25, 0], [0.26, 0, 6.18]]}, {"site": "O1", "mean": -2.28, "tensor": [[-4.01, 0, -1.05], [0, -0.75, 0], [-0.9, 0, -2.07]]}, {"site": "O2", "mean": -2.01, "tensor": [[-0.67, 0, -0.13], [0, -0.78, 0], [0, 0, -4.58]]}, {"site": "O3", "mean": -2.14, "tensor": [[-1.41, 0, 0.39], [0, -3.31, 0], [0.53, 0, -1.7]]}, {"site": "O4", "mean": -2.55, "tensor": [[-2.17, 0, 0.22], [0, -4.65, 0], [0.21, 0, -0.84]]}]}, "ground_state": {"method": "r²SCAN+U", "program": "dft", "energy_above_hull_meV_per_atom": 48, "magnetic_order": "none"}, "run_times": {"this_property": ["HSE06 single point (12 atoms, 36 k-points): 9 s on 16 vCPUs (AMD EPYC).", "HSE06 DFPT permittivity and Born charges with their ground state (12 atoms, 36 k-points): 8.0 min on 16 vCPUs (AMD EPYC).", "HSE06 DFPT permittivity and Born charges with their ground state (12 atoms, 135 k-points): 11 min on 32 vCPUs (AMD EPYC).", "r²SCAN DFPT permittivity and Born charges with their ground state (12 atoms, 36 k-points): 38 s on 16 vCPUs (AMD EPYC).", "r²SCAN DFPT permittivity and Born charges with their ground state (12 atoms, 120 k-points, further k-points of its own for the field's response): 66 s on 16 vCPUs (AMD EPYC).", "Together these used 8.3 vCPU-hours."]}}